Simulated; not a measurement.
{"formula": "Cs3GaSe3", "space_group": "P2_1/c", "property": "lattice thermal conductivity", "of": {"temperature_K": 300}, "method": {"name": "the phonons' Boltzmann equation with three-phonon, four-phonon and isotope scattering, and wave-like tunnelling between branches, on forces from r²SCAN+rVV10", "program": "The DFT code, phono3py 4.13 and FourPhonon 1.3, with our own scripts for the force constants", "known_error": "In our test of r²SCAN near 300 K on 7 crystals with such strongly damped phonons, it was typically a factor of 1.4 from the measured value, and mostly too low."}, "notes": ["The crystal is taken as perfectly ordered, and any mixing of its elements on one kind of site, as in a solid solution, would usually lower the conductivity, and greatly if their masses differ widely.", "The conductivity is a mean over directions, for the perfect lattice as it is at 0 K, whether or not that survives to this temperature.", "The force constants were fitted to the forces in 70 randomly displaced supercells, with Born charges found by perturbation theory with r²SCAN.", "The strongest bonds set the cubic forces' share, which says little of a loosely held atom.", "The carriers' medians are weighted by the heat that each mode carries, and that of the free path needn't be the product of the other two. These medians follow whichever modes still carry the heat, so more scattering can raise them.", "Branches are counted from the lowest at each wavevector.", "The phonons' mesh has 175 wavevectors, and a listed mode's share of the heat is that of all its equivalent wavevectors together. The modes nearest Γ also stand for the longer waves that the mesh misses, so their shares, and those of the lowest frequencies, depend on the mesh. The four-phonon rates are sampled at random, so the lifetime and share of a mode that is scattered mostly that way can be far off.", "Tunnelling between branches is in the conductivity, and is left out of the shares of the heat and of the medians.", "An element's sites are numbered in the order in which the structure lists them.", "Wavevectors q are in the reciprocal axes of the conventional cell.", "The remaining notes are on the crystal's structure and ground state.", "The gap in r²SCAN+rVV10 is typically 20 to 30% too narrow, by our tests."], "caution": "Some of these results are doubtful; see the notes after them.", "values": {"conductivity_W_per_m_K": 0.29, "conductivity_by_axis_W_per_m_K": {"a": 0.29, "b": 0.25, "c": 0.28}, "principal_conductivities_W_per_m_K": [0.25, 0.27, 0.35], "isotopically_pure_conductivity_W_per_m_K": 0.29, "conductivity_in_100_nm_grains_W_per_m_K": 0.27, "conductivity_by_axis_within_one_100_nm_grain_W_per_m_K": {"a": 0.27, "b": 0.23, "c": 0.26}, "frequency_below_which_heat_is_carried_in_100_nm_grains_cm-1": {"50%": 19, "90%": 74}, "percent_of_heat_by_the_lowest_three_branches_in_100_nm_grains": 62, "lattice_thermal_diffusivity_mm2_per_s": 0.26, "isochoric_heat_capacity_MJ_per_m3_K": 1.09, "heat_carriers": {"median_free_path_nm": 8.3, "median_speed_km_per_s": 1.1, "median_lifetime_ps": 5.3, "percent_of_heat_capacity_that_carries_half_the_heat": 0.63}, "frequency_below_which_heat_is_carried_cm-1": {"50%": 18, "90%": 67}, "percent_of_heat_by_frequency_cm-1": {"0 to 25": 69, "25 to 50": 15, "50 to 75": 7, "75 to 100": 3, "100 to 125": 0, "125 to 150": 0, "150 to 175": 0, "175 to 200": 0, "200 to 225": 1, "over 225": 4}, "percent_of_heat_by_branch": {"1": 24, "2": 25, "3": 18, "4": 3, "5": 2, "6": 1, "7 to 84": 27}, "modes_that_carry_the_most_heat": [{"branch": 2, "at": "q = (1/7, 0, −1/5)", "equivalent_wavevectors": 2, "frequency_cm-1": 9, "speed_km_per_s": 1.7, "lifetime_ps": 29, "percent_of_heat": 4.4}, {"branch": 1, "at": "q = (1/7, 1/5, −1/5)", "equivalent_wavevectors": 4, "frequency_cm-1": 10, "speed_km_per_s": 1.4, "lifetime_ps": 19, "percent_of_heat": 3.6}, {"branch": 3, "at": "q = (0, 1/5, 0)", "equivalent_wavevectors": 2, "frequency_cm-1": 11, "speed_km_per_s": 2.2, "lifetime_ps": 17, "percent_of_heat": 3.3}, {"branch": 3, "at": "q = (1/7, 1/5, 0)", "equivalent_wavevectors": 4, "frequency_cm-1": 22, "speed_km_per_s": 2.5, "lifetime_ps": 4.6, "percent_of_heat": 2.7}, {"branch": 2, "at": "q = (1/7, 1/5, 0)", "equivalent_wavevectors": 4, "frequency_cm-1": 12, "speed_km_per_s": 1.5, "lifetime_ps": 13, "percent_of_heat": 2.6}, {"branch": 2, "at": "q = (1/7, 0, 0)", "equivalent_wavevectors": 2, "frequency_cm-1": 7, "speed_km_per_s": 0.98, "lifetime_ps": 48, "percent_of_heat": 2.6}, {"branch": 1, "at": "q = (1/7, 1/5, 0)", "equivalent_wavevectors": 4, "frequency_cm-1": 10, "speed_km_per_s": 1.1, "lifetime_ps": 20, "percent_of_heat": 2.4}, {"branch": 3, "at": "q = (1/7, 0, 0)", "equivalent_wavevectors": 2, "frequency_cm-1": 20, "speed_km_per_s": 2.7, "lifetime_ps": 5.2, "percent_of_heat": 2.3}], "heat_capacity_weighted_anharmonic_linewidth_percent_of_frequency": 5.9, "cubic_forces_at_classical_thermal_displacements_percent_of_harmonic": 25, "four_phonon_percent_of_heat_carrying_phonons_scattering": 17, "tunnelling_percent_of_conductivity": 44}, "structure": {"cell": {"a": 8.475, "b": 13.57, "c": 11.113, "beta": 125.89}, "sites": [["Cs", "4e", 0.1198, 0.1274, 0.4903], ["Cs", "4e", 0.1434, 0.0813, 0.8838], ["Cs", "4e", 0.3719, 0.6885, 0.5846], ["Ga", "4e", 0.4299, 0.0583, 0.3392], ["Se", "4e", 0.147, 0.1608, 0.1956], ["Se", "4e", 0.3643, 0.6065, 0.8925], ["Se", "4e", 0.3896, 0.5592, 0.2632]], "relaxed_in": "r²SCAN+rVV10", "starting_structure": "a calculated one from the Materials Project"}, "ground_state": {"method": "r²SCAN+rVV10", "program": "dft", "energy_above_hull_meV_per_atom": 0, "magnetic_order": "none"}, "notes_on_the_results": {"notes": ["The direction of the lowest principal value lies along b.", "The conductivity would be 13% higher without four-phonon scattering, and unchanged in the relaxation-time approximation.", "Our own correction for the longest sound waves, which phono3py's mesh samples poorly, gives 10% of the conductivity.", "The grains' walls are taken to scatter every phonon. The conductivity in grains includes 0.13 W/(m K) of tunnelling, which was calculated again with the walls' scattering added to the modes' widths. The values by axis within one grain include tunnelling.", "Tunnelling isn't calculated again for the mean values without four-phonon scattering and with one isotope of each element, but is held at 0.13 W/(m K).", "By the fitted force constants, the lowest optical mode at Γ is 18 cm⁻¹, moving the atoms mostly along a, with 57% of its kinetic energy on Cs (27% on Cs2 and 20% on Cs1) and 33% on Se (13% on Se2 and 11% on Se3); and the lowest mode of the waves that double the cell, at q = (0, 1/2, 0), is 12 cm⁻¹, with 56% of its kinetic energy on Cs (21% on Cs1 and 20% on Cs2), 34% on Se (12% on Se3 and 12% on Se2) and 10% on Ga. Under 40 cm⁻¹ the fit can be off by tens of cm⁻¹, and can hide a weak instability. A mode can be low because its atoms are heavy, so these shares needn't show which atom is held most loosely.", "At 300 K its phonons are strongly damped. Heat then also shifts their frequencies, which is left out, and can change the value by a third or more.", "A separate calculation of its harmonic spectrum, by frozen waves, found no imaginary mode at its own wavevectors."]}, "run_times": {"this_property": ["Drawing of randomly displaced supercells: 2 s on 4 vCPUs (AMD EPYC).", "r²SCAN+rVV10 single point, 74 runs: from 17 s (84 atoms, 2 k-points) to 5.7 min (140 atoms, 2×2×2 k-mesh) on 16 vCPUs, summing to 72 min.", "r²SCAN DFPT permittivity and Born charges with their ground state (28 atoms, 20 k-points, further k-points of its own for the field's response): 64 s on 16 vCPUs (AMD EPYC).", "phono3py and FourPhonon, phonon Boltzmann transport with three-phonon scattering and randomly sampled four-phonon processes, after a fit of force constants to given forces (28 atoms, 175 three-phonon q-points): 5.5 min on 16 vCPUs (AMD EPYC).", "Together these used 21 vCPU-hours."]}}